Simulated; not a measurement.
{"formula": "Nb3ZnN", "space_group": "Cmcm", "property": "optical response and colour of a metal", "method": {"name": "r²SCAN", "program": "dft", "known_error": "In our tests on 21 metals, its reflectance near 633 nm missed the measured one by 4 percentage points in the median, but by 19 to 28 in copper, TiN and AuAl₂, and in an earlier test by 38 in VN."}, "notes": ["The spectrum is that of independent particles, without local fields or spin–orbit coupling. The free electrons' damping isn't calculated, but taken as 0.1 eV. The transitions between bands are smeared by 0.1 eV, and their lifetimes, which would smooth peaks and dips, are left out.", "A reflectance is a flat surface's at normal incidence, and the colour is that of its mirror reflection in daylight. They and ε are means over polarisations. The film is free-standing and has that mean ε, and the sunlight is AM1.5G. The sphere is far smaller than the wavelength, and a value for a range is a mean over photon energy.", "The lowest plasmon is taken as the first energy at which ε₁ rises through zero with an ε₂ under 2, or under 5 if that zero is sharp. The strongest peak of energy loss can lie far higher. Over 8 eV ε₁ often grazes zero, so the plasmon can be many eV wide, and another zero could have counted. Its energy hasn't been tested against measurement."], "structure": {"cell": {"a": 3.23, "b": 10.693, "c": 8.359}, "sites": [["Nb", "4c", 0, 0.0474, 0.25], ["Nb", "8f", 0, 0.3677, 0.0483], ["Zn", "4c", 0, 0.744, 0.25], ["N", "4a", 0, 0, 0]], "relaxed_in": "r²SCAN", "starting_structure": "a calculated one from the Alexandria database"}, "values": {"unscreened_plasma_energy_of_free_electrons_eV": 3.31, "least_unscreened_plasma_energy_over_polarisations_eV": 2.91, "polarisation_of_plasmon_and_onset": "along c", "lowest_plasmon_eV": 9.54, "interband_onset_eV": null, "reflectance_percent": {"450 nm": 53, "550 nm": 55, "633 nm": 57, "650 nm": 57}, "permittivity_at_633_nm": {"ε1": 3.6, "ε2": 27}, "interband_ε2": {"0.5 eV": 60, "0.75 eV": 42, "1 eV": 36, "1.25 eV": 30, "1.5 eV": 29, "2 eV": 27, "3 eV": 17, "5 eV": 9.2}, "colour_CIELAB": {"L*": 79, "a*": 1, "b*": 2, "C*": 2}, "sunlight_absorbed_by_an_opaque_piece_percent": 42, "daylight_through_a_10_nm_film_percent": 18, "width_of_hyperbolic_range_eV": 0.0, "absorption_of_a_small_sphere_in_water_um2_per_um3": {"400 to 700 nm": 12, "700 to 1350 nm": 4.3}, "mean_interband_ε2_from_800_to_2500_nm": 38}, "ground_state": {"method": "r²SCAN", "program": "dft", "energy_above_hull_meV_per_atom": 60, "magnetic_order": "none"}, "notes_on_the_results": {"notes": ["The free electrons' plasma energy is 3.31 eV (3.4 along a, 2.9 along b and 3.6 along c). The plasmon is given for light polarised along c, where the crystal conducts best. That polarisation's ε₁ first rises through zero at 1.05 eV, but with an ε₂ of 29 that is too damped to count as a plasmon. The lowest zero that is sharp, or has little loss, is the plasmon at 9.54 eV.", "For light polarised along c, the ε₂ of the transitions between bands is already over 1 at 0.3 eV, the lowest energy that is looked at, so no onset is given. A clear window, in which it stays under 1 just above the plasmon, is looked for only where the plasmon lies under 5 eV.", "At 633 nm, by axis, ε is −0.89 + 26i along a, 3.7 + 25i along b and 8.0 + 30i along c. Depending on the polarisation, it reflects 58% along a, 55% along b and 57% along c, a contrast of 3 points.", "The absorption of a small sphere of it in water has no strong, clear peak between 0.5 and 5 eV, but rises to 56 μm² per μm³ by 5 eV. The sphere's plasmon needs ε₁ near −3.5 and a small ε₂.", "From 6.58 eV to 7.38 eV, ε₁ is negative for one polarisation and positive for another, and that is the widest of several such stretches. But to count as hyperbolic it has to be larger in size than ε₂ in both, and no such range is 0.05 eV wide. Within that stretch it comes nearest at 7.04 eV, where ε is 2.1 + 6.5i along a, −0.38 + 6.4i along b and −1.2 + 6.9i along c."]}, "run_times": {"this_property": ["r²SCAN single point with independent-particle optics (10 atoms, 432 k-points, 216-point k-mesh for the optics, 133 bands, k·p interpolation between the k-points): 1.7 min on 4 vCPUs (AMD EPYC)."]}}